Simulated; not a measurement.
{"film": "amorphous Ga–Zn oxide (Ga:Zn = 5:1)", "defect": "one added H", "method": "Plane-wave PAW DFT in VASP 6.6.1, with the potentials In_d, Ga_d_GW, Zn, O and H, at 450 eV, in a periodic amorphous cell of about 72 metal atoms, made self-consistent at the one k-point (¼, ¼, ¼). Each run begins with a rough one in PBEsol, which in a charged cell gives a BRMIX warning, as it starts from neutral atoms. Every run is a single point at a structure that r²SCAN relaxed in our DFT code, in a cell that a learned potential had quenched. A defect's structure is a minimum from a search about one site. It needn't be the lowest there, nor its charge the stable one. The cell has one defect for about 100 O, and a uniform background cancels any charge. Its O are matched to the perfect film's by the least movement, which also names any vacant site, and a distance from the defect is from the nearest of that site and its H. r²SCAN and LAK are meta-GGAs, and HSE06 is a screened hybrid. A quadrupole coupling, as NMR sees it, is C_Q = eQV_zz/h, where V_zz is the largest principal value in size of the electric field gradient at the nucleus, with the atoms at rest and no spin. η is that tensor's asymmetry, from 0 to 1, and near 1 the sign of C_Q means little. Q is 2.85783 for ²H, −25.58 for ¹⁷O, 772 for ¹¹⁵In, 107 for ⁷¹Ga and 122 for ⁶⁷Zn, in mb (Pyykkö, Mol. Phys. 116, 1328, 2018), the last good to 8%. The cores are frozen, so their polarisation is left out. The atoms described are any H, any hydroxyl's O, the nearest metal to any H on metal and, where electrons are trapped, the nearby metal or pair of metals whose spheres gain most s electrons in r²SCAN. Beside an H, those must also match the metals that hold the electrons in our DFT code. If that leaves no O or no metal, the most changed one is added, which is that within 4 Å whose 1s level the defect moves most, up or down. In, Ga and Zn count as bonded to O within 2.65, 2.35 and 2.5 Å, and to H within 2.45, 2.2 and 2.25, and H to O within 1.3.", "film's_making": "The film is modelled by 8 cubic, periodic and stoichiometric cells of 174 atoms, with no surface and no hydrogen of their own. A learned potential cooled each from a melt, at 10 K/ps from 1,900 to 700 K, at no pressure. r²SCAN relaxed the cells to zero pressure, though a cube keeps a shear stress of about 1 GPa, and aged them: it put a vacancy (neutral, and +2) or a proton at each O, or a hydride beside each metal atom, relaxed, undid that and relaxed again, and kept any form that was over 0.04 eV lower with no O–O or metal–metal bond. A wider search can still find lower ones. A sputtered or ALD film isn't made so, and its structure may differ.", "known_errors": "Against PySCF's r²SCAN with all electrons in 11 small molecules, the gradients at In, Ga and Zn were on average 10 to 12% too small with the usual potentials, and 2 to 4% with semicore ones, which free the next s and p shells. With either they were about 4% too small at O, and 3% too large at H. In four cells of amorphous InGaZnO₄, semicore potentials raised In's by 10%, Ga's by 9% and Zn's by 4%. No value here is corrected for that. In five defects' cells with the usual potentials, a cutoff of 600 eV or four k-points moved an element's in r²SCAN by under 1% on average. No larger cell was tried, and no second code has repeated a film.", "lab_check": "Against seven measured couplings of Zn, Ga and O in crystalline oxides and hydroxides, r²SCAN's median miss was 20%, which misses our bar of 15%, LAK's 20% and HSE06's 18%. r²SCAN's were 20 to 26% too small at three Ga, 43% at the one Zn, and up to 17% too large at three O. With semicore potentials, which we tried afterwards, its median miss was 18%. We found none at In or H, or in a film.", "series": "Quadrupole couplings: added H atoms in amorphous Ga–Zn oxide (Ga:Zn = 5:1)", "cell": {"name": "cell 3, site 147", "atoms_with_no_defect": "Ga60 Zn12 O102", "side_Å": 12.83, "film's_density_g/cm³": 5.2}, "charge": "−1", "hydrogen_is": "H on metal", "atoms_within_4_Å_of_the_defect_or_described_below,_by_their_numbers_in_this_cell,_xyz_in_Å": "H 174: 0.00 0.00 0.00; Ga 20: 1.52 -0.29 0.56; Ga 54: -1.32 -0.61 -0.90; O 156: -2.06 -0.36 0.82; O 115: 1.96 -0.01 -1.36; O 85: 0.68 -0.80 2.36; O 137: 1.89 1.67 0.64; O 86: -1.21 0.75 -2.18; O 147: -0.19 -1.81 -1.97; Ga 42: -1.10 -1.34 2.16; O 80: 1.51 -2.29 0.37; Ga 27: -0.98 2.40 -1.41; O 117: -1.16 -2.78 0.73; Ga 25: 2.18 1.82 -1.27; O 84: -1.67 2.64 0.33; Ga 39: 1.04 -0.64 -2.90; Ga 13: 0.17 -3.16 -0.66; Zn 70: -3.05 1.28 0.82; O 149: 0.79 2.96 -1.62; O 110: 3.13 -0.84 1.43; O 111: -2.76 -1.80 -1.47; Ga 49: 1.65 3.09 1.73; Ga 38: 2.13 -1.98 2.62", "about_this_form": ["This form came from a search for H on metal, which usually isn't the lowest at this charge: in r²SCAN a hydroxyl beside a metal–metal bond is often lower."], "nuclei": [{"nucleus": "²H of atom 174", "is": "an H on metal", "neighbours_(and_how_many_O_each_metal_has)": "Ga at 1.64 Å (5 O), Ga at 1.71 Å (4 O); nearest O at 2.25 and 2.38 Å", "C_Q_MHz": {"r²SCAN": 0.095, "LAK": 0.099, "HSE06": 0.099}, "η": {"r²SCAN": 0.1, "LAK": 0.09, "HSE06": 0.11}}, {"nucleus": "¹⁷O of atom 156", "is": "the most changed O within 4 Å", "neighbours_(and_how_many_O_each_metal_has)": "Ga at 1.89 Å (4 O), Ga at 1.92 Å (5 O), Zn at 1.92 Å (4 O); H at 2.25 Å", "from_the_defect_Å": 2.25, "in_the_perfect_film": "Ga at 1.83 Å (4 O), Ga at 1.97 Å (5 O), Zn at 1.98 Å (4 O)", "moved_from_there_Å": 0.72, "in_the_perfect_film_in_r²SCAN": {"C_Q_MHz": 4.69, "η": 0.71}, "C_Q_MHz": {"r²SCAN": 5.45, "LAK": 5.13, "HSE06": 5.62}, "η": {"r²SCAN": 0.58, "LAK": 0.6, "HSE06": 0.58}}, {"nucleus": "⁷¹Ga of atom 20", "is": "the nearest metal to an H on metal", "neighbours": "O at 1.92, 1.98, 2.00, 2.01 and 2.06 Å; H at 1.64 Å; nearest metal Ga at 2.74 Å", "from_the_defect_Å": 1.64, "in_the_perfect_film": "O at 1.89, 1.91, 1.95, 1.95 and 1.97 Å; nearest metal Ga at 2.73 Å", "moved_from_there_Å": 0.12, "in_the_perfect_film_in_r²SCAN": {"C_Q_MHz": 17.5, "η": 0.67}, "C_Q_MHz": {"r²SCAN": -16.0, "LAK": -16.2, "HSE06": -16.2}, "η": {"r²SCAN": 0.47, "LAK": 0.46, "HSE06": 0.48}}], "other_atoms_within_4_Å": {"columns": "the atom (and its neighbours), its distance from the defect in Å, C_Q in MHz in the perfect film in r²SCAN, the same here in r²SCAN, LAK and HSE06, and η here in r²SCAN", "rows": ["Ga 54 (4 O and 1 H, was 4 O) 1.71 23.0 17.6 17.8 17.9 0.75", "O 115 (Ga3) 2.38 4.94 5.02 4.73 5.18 0.43", "O 85 (Ga3) 2.59 4.81 4.65 4.35 4.77 0.68", "O 137 (Ga3) 2.61 5.62 5.64 5.27 5.83 0.71", "O 86 (Ga2) 2.61 4.34 4.83 4.55 5.00 0.43", "O 147 (Ga3Zn) 2.68 3.20 -2.36 -2.23 -2.48 0.82", "Ga 42 (5 O) 2.77 8.4 -10.7 -10.9 -11.2 0.47", "O 80 (Ga3) 2.77 3.47 2.43 2.21 2.60 0.74", "Ga 27 (4 O) 2.95 -8.3 -10.0 -10.1 -10.6 0.96", "O 117 (Ga4) 3.10 1.86 -1.42 -1.38 -1.44 0.44", "Ga 25 (4 O) 3.11 24.0 22.5 22.8 23.1 0.13", "O 84 (Ga2Zn) 3.14 6.29 6.16 5.78 6.34 0.23", "Ga 39 (5 O) 3.15 13.4 16.0 16.2 16.5 0.98", "Ga 13 (5 O) 3.23 -13.8 14.9 14.9 15.4 0.84", "Zn 70 (4 O) 3.41 -17.5 13.8 13.9 14.2 0.68", "O 149 (Ga2Zn) 3.46 5.65 5.83 5.49 5.98 0.34", "O 110 (Ga3) 3.54 5.39 5.63 5.31 5.82 0.53", "O 111 (Ga3Zn) 3.61 -2.42 2.32 2.24 2.37 0.85", "Ga 49 (4 O) 3.91 18.8 20.6 20.5 21.2 0.63", "Ga 38 (4 O) 3.91 25.8 23.6 23.7 24.3 0.48"]}, "run_times": ["r²SCAN ground state, with core levels and field gradients, in VASP, 2 runs (174 to 175 atoms): 633 to 709 s each on 16 vCPUs (AMD EPYC, Intel Xeon).", "LAK ground state, with core levels and field gradients, in VASP (175 atoms): 623 s on 16 vCPUs (AMD EPYC).", "HSE06 ground state, with core levels and field gradients, in VASP (175 atoms): 4,029 s on 16 vCPUs (AMD EPYC)."]}